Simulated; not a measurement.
{"series": "Ni(CO)3* → Ni(CO)2* + CO*, on the clean faces of conductors", "what_changes": "the face", "about": "These values are gathered from the members' own records, and the series may have further members that aren't given here. A pair of members is compared in the methods that have both. The methods disagree on it if two put it in opposite orders, each by more than any stated margin, and it's otherwise too close to tell if one is within that margin. Signs are counted likewise. A percentage is null where the mean size is within the margin. Agreement between methods doesn't show that they're right.", "quantities": [{"quantity": "the reaction's energy, in eV", "methods_and_checks": ["Plane-wave PAW DFT. rev-vdW-DF2 made the structures and vibrations, from starts that learned potentials proposed, and r²SCAN+rVV10, optB88-vdW and RPBE are single points on those structures. optB88-vdW is close kin to rev-vdW-DF2, so their agreement shows little, and RPBE has no dispersion, so it binds large fragments too weakly. A star marks what is adsorbed. Each fragment is alone in its cell on a clean face, where a film that grows is crowded and rough. Energies are electronic, with no zero-point energy unless they say so. Against 9 binding energies of H, O and small molecules on Ru, Rh and Ir, derived from measurements, the mean absolute error was 0.33 eV (29% of the mean size) in rev-vdW-DF2, 0.49 (43%) in r²SCAN+rVV10, 0.33 (29%) in optB88-vdW and 0.29 (25%) in RPBE. In rev-vdW-DF2, all of them were too strong. RPBE's error is mostly that of NH₃ and two alkanes, which it binds too weakly or not at all. In rev-vdW-DF2, 7 differences between them of over 0.2 eV (0.61 on average) were 25% off, and 100% had the right sign. So rev-vdW-DF2 missed our pass mark (0.2 eV and 25%, with differences under 50% off and 85% right in sign). Trends between faces are barely tested. No measured case had a halogen, a precursor or a large ligand, or was on Mo or a compound. In all 26 whole reactions that were checked against tabulated enthalpies (of metal halides, carbonyls and RuO₄), all four methods put the way from the gaseous precursor to the film too far uphill, by a mean 1.6 to 1.9 eV a molecule (47% to 57% of the mean size). Their spread doesn't show this error, and how it's shared among the steps is unknown."], "members": [{"member": "Ni(111)", "rev-vdW-DF2": -0.18, "r²SCAN+rVV10": 0.09, "optB88-vdW": -0.14, "RPBE": -0.3}, {"member": "NiAl(100)", "rev-vdW-DF2": -1.46, "r²SCAN+rVV10": -1.73, "optB88-vdW": -1.47, "RPBE": -1.16}, {"member": "NiAl(110)", "rev-vdW-DF2": -0.02, "r²SCAN+rVV10": 0.02, "optB88-vdW": -0.04, "RPBE": -0.12}, {"member": "NiSi(010)", "rev-vdW-DF2": -0.35, "r²SCAN+rVV10": -0.36, "optB88-vdW": -0.33, "RPBE": -0.43}, {"member": "NiSi(111)", "rev-vdW-DF2": -0.38, "r²SCAN+rVV10": -0.34, "optB88-vdW": -0.4, "RPBE": -0.56}, {"member": "NiSi₂(111)", "rev-vdW-DF2": 0.33, "r²SCAN+rVV10": 0.37, "optB88-vdW": 0.31, "RPBE": 0.21}, {"member": "Ni₂Al₃(10-11)", "note": "Ni(CO)3* is 0.18 eV higher in rev-vdW-DF2 in the lowest pose found with no bond past the usual limit.", "rev-vdW-DF2": -0.75, "r²SCAN+rVV10": -0.86, "optB88-vdW": -0.79, "RPBE": -0.78}, {"member": "δ-Ni₂Si(100)", "rev-vdW-DF2": -0.22, "r²SCAN+rVV10": -0.23, "optB88-vdW": -0.18, "RPBE": -0.34}], "agreement": {"margin": 0.05, "all methods but RPBE": {"on_each_member's_sign": {"agree": 6, "disagree": 1, "too_close_to_tell": 1}, "on_each_pair's_order": {"agree": 25, "disagree": 1, "too_close_to_tell": 2}}, "all methods": {"on_each_member's_sign": {"agree": 6, "disagree": 1, "too_close_to_tell": 1}, "on_each_pair's_order": {"agree": 25, "disagree": 1, "too_close_to_tell": 2}}, "r²SCAN+rVV10 against rev-vdW-DF2": {"on_each_member's_sign": {"agree": 6, "disagree": 1, "too_close_to_tell": 1}, "on_each_pair's_order": {"agree": 25, "disagree": 1, "too_close_to_tell": 2}, "mean_difference": -0.00125, "mean_absolute_difference_as_percent_of_the_mean_size": 21.4, "mean_absolute_difference_in_changes_between_members_as_percent_of_their_mean_size": 28.0}, "optB88-vdW against rev-vdW-DF2": {"on_each_member's_sign": {"agree": 7, "disagree": 0, "too_close_to_tell": 1}, "on_each_pair's_order": {"agree": 26, "disagree": 0, "too_close_to_tell": 2}, "mean_difference": -0.00125, "mean_absolute_difference_as_percent_of_the_mean_size": 5.7, "mean_absolute_difference_in_changes_between_members_as_percent_of_their_mean_size": 5.9}, "RPBE against rev-vdW-DF2": {"on_each_member's_sign": {"agree": 7, "disagree": 0, "too_close_to_tell": 1}, "on_each_pair's_order": {"agree": 26, "disagree": 0, "too_close_to_tell": 2}, "mean_difference": -0.0563, "mean_absolute_difference_as_percent_of_the_mean_size": 28.5, "mean_absolute_difference_in_changes_between_members_as_percent_of_their_mean_size": 23.4}}}, {"quantity": "the barrier, as the rise from the reactants to the highest of them, the top and the products, in eV", "methods_and_checks": ["Plane-wave PAW DFT. rev-vdW-DF2 made the structures and vibrations, from starts that learned potentials proposed, and r²SCAN+rVV10, optB88-vdW and RPBE are single points on those structures. optB88-vdW is close kin to rev-vdW-DF2, so their agreement shows little, and RPBE has no dispersion, so it binds large fragments too weakly. A star marks what is adsorbed. Each fragment is alone in its cell on a clean face, where a film that grows is crowded and rough. Energies are electronic, with no zero-point energy unless they say so. Against 15 barriers of small molecules on Ru, Rh, Ir and NiAl, derived from measurements (three are those of functionals that match molecular beams, one of them RPBE), the mean absolute error was 0.41 eV (46% of the mean size) in rev-vdW-DF2, 0.50 (55%) in r²SCAN+rVV10, 0.35 (39%) in optB88-vdW and 0.16 (18%) in RPBE. On average rev-vdW-DF2 put the 7 from the gas 0.56 eV (77%) too low, the 5 splittings on the surface 0.29 eV (31%) too low and the 3 recombinations 0.28 eV (22%) too high. In rev-vdW-DF2, 29 differences between them of over 0.2 eV (0.87 on average) were 58% off, and 86% had the right sign. So rev-vdW-DF2 missed our pass mark (0.2 eV and 25%, with differences under 50% off and 85% right in sign). RPBE met it. Trends between faces are barely tested. No measured case had a halogen, a precursor or a large ligand, or was on Mo or a silicide. In all 26 whole reactions that were checked against tabulated enthalpies (of metal halides, carbonyls and RuO₄), all four methods put the way from the gaseous precursor to the film too far uphill, by a mean 1.6 to 1.9 eV a molecule (47% to 57% of the mean size). Their spread doesn't show this error, and how it's shared among the steps is unknown."], "members": [{"member": "Ni(111)", "note": "In DFT a rough band between a minimum of the reactants and one of the products showed no saddle above both, so the top is the highest minimum on it.", "rev-vdW-DF2": 0.0, "r²SCAN+rVV10": 0.09, "optB88-vdW": 0.0, "RPBE": 0.0}, {"member": "NiAl(100)", "rev-vdW-DF2": 0.01, "r²SCAN+rVV10": 0.0, "optB88-vdW": 0.02, "RPBE": 0.0}, {"member": "NiAl(110)", "rev-vdW-DF2": 0.28, "r²SCAN+rVV10": 0.28, "optB88-vdW": 0.28, "RPBE": 0.29}, {"member": "NiSi(010)", "rev-vdW-DF2": 0.14, "r²SCAN+rVV10": 0.15, "optB88-vdW": 0.1, "RPBE": 0.11}, {"member": "NiSi(111)", "rev-vdW-DF2": 0.0, "r²SCAN+rVV10": 0.0, "optB88-vdW": 0.0, "RPBE": 0.0}, {"member": "NiSi₂(111)", "note": "On a rigid slab the saddle has no imaginary mode, so its lowest one is left out of the rates.", "rev-vdW-DF2": 0.33, "r²SCAN+rVV10": 0.37, "optB88-vdW": 0.31, "RPBE": 0.24}, {"member": "Ni₂Al₃(10-11)", "note": "The Ni–C distance is already 2.51 Å in the minimum before this saddle, as such a bond is stretched in the reactant too. Ni(CO)3* is 0.18 eV higher in rev-vdW-DF2 in the lowest pose found with no bond past the usual limit.", "rev-vdW-DF2": 0.26, "r²SCAN+rVV10": 0.33, "optB88-vdW": 0.27, "RPBE": 0.19}, {"member": "δ-Ni₂Si(100)", "rev-vdW-DF2": 0.37, "r²SCAN+rVV10": 0.46, "optB88-vdW": 0.33, "RPBE": 0.28}], "agreement": {"margin": 0.05, "all methods but RPBE": {"on_each_member's_sign": {"agree": 5, "disagree": 0, "too_close_to_tell": 3}, "on_each_pair's_order": {"agree": 20, "disagree": 0, "too_close_to_tell": 8}}, "all methods": {"on_each_member's_sign": {"agree": 5, "disagree": 0, "too_close_to_tell": 3}, "on_each_pair's_order": {"agree": 20, "disagree": 0, "too_close_to_tell": 8}}, "r²SCAN+rVV10 against rev-vdW-DF2": {"on_each_member's_sign": {"agree": 5, "disagree": 0, "too_close_to_tell": 3}, "on_each_pair's_order": {"agree": 21, "disagree": 0, "too_close_to_tell": 7}, "mean_difference": 0.0362, "mean_absolute_difference_as_percent_of_the_mean_size": 22.3, "mean_absolute_difference_in_changes_between_members_as_percent_of_their_mean_size": 26.9}, "optB88-vdW against rev-vdW-DF2": {"on_each_member's_sign": {"agree": 5, "disagree": 0, "too_close_to_tell": 3}, "on_each_pair's_order": {"agree": 20, "disagree": 0, "too_close_to_tell": 8}, "mean_difference": -0.01, "mean_absolute_difference_as_percent_of_the_mean_size": 8.6, "mean_absolute_difference_in_changes_between_members_as_percent_of_their_mean_size": 12.8}, "RPBE against rev-vdW-DF2": {"on_each_member's_sign": {"agree": 5, "disagree": 0, "too_close_to_tell": 3}, "on_each_pair's_order": {"agree": 20, "disagree": 0, "too_close_to_tell": 8}, "mean_difference": -0.035, "mean_absolute_difference_as_percent_of_the_mean_size": 21.6, "mean_absolute_difference_in_changes_between_members_as_percent_of_their_mean_size": 26.7}}}]}